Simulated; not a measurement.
{"formula": "InGaAlSb3", "space_group": "Imm2", "property": "point defect", "of": {"defect": "O on Sb's site", "site": ["Sb", "2b", 0, 0.5, 0.5911]}, "method": {"name": "HSE06 supercell at one k-point, with the atoms held where r²SCAN+rVV10 left them after a search in PBEsol, and corrected for its size", "program": "VASP 6.6.1, with our DFT code for the band gap and the permittivities, our DFT code for the step to the valence-band top, and pydefect 0.10.1 for the correction", "known_error": "Twenty donors' levels were 0.13 eV from measured ones on average, but the eight deeper than 0.1 eV were 0.3 off and the worst 1.2. Any check of this hybrid's levels against measurement, here or in the notes, used r²SCAN's step from the supercell's highest filled level to the valence-band top. None was repeated with the hybrid's own step, which is used here. That step is calculated in our DFT code, and is taken to be the same in VASP."}, "notes": ["Charges from +1 to −3 were calculated, in a supercell of 54 atoms whose images lie 13.3 Å apart. There, at one mean-value k-point, away from Γ, VASP relaxed 22 defect structures with PBEsol, and then, with r²SCAN+rVV10, the best at each charge that the defect held. A relaxation stops, often at its first step in the second functional, once it is predicted to gain under 4 meV more in the first or 8 meV in the second, and that gain is counted. One that runs out of steps may have up to 50 meV left. The size correction (after Kumagai and Oba) uses a static permittivity of 14.6 to 14.9 by axis. Of three sites it is on the one that is lowest at a charge of +1, by 0.18 and 1.63 eV in PBEsol. Its other charges were started only there, and on another site its levels may differ.", "Only the nearest neighbours are listed, so longer bonds may be left out.", "The remaining notes are on the crystal's structure and ground state.", "Without spin–orbit coupling, a narrow gap in r²SCAN+rVV10 of a compound of Sb, Te, Hg or Tl can be too wide as well as too narrow.", "With spin–orbit coupling a gap in r²SCAN+rVV10 is usually too narrow, so it needn't be nearer the real one than the gap without."], "values": {"host_band_gap_eV": 0.95, "stable_charges": [1, -1], "transition_levels": [{"charges": "+1/-1", "above_valence_band_eV": 0.31, "below_conduction_band_eV": 0.64}]}, "structure": {"cell": {"a": 4.417, "b": 4.424, "c": 18.834}, "sites": [["In", "2a", 0, 0, 0], ["Ga", "2a", 0, 0, 0.3305], ["Al", "2a", 0, 0, 0.6705], ["Sb", "2b", 0, 0.5, 0.2509], ["Sb", "2b", 0, 0.5, 0.5911], ["Sb", "2b", 0, 0.5, 0.9095]], "relaxed_in": "r²SCAN+rVV10", "starting_structure": "a calculated one from the Materials Project"}, "ground_state": {"method": "r²SCAN+rVV10", "program": "our DFT code", "energy_above_hull_meV_per_atom": 13, "magnetic_order": "none"}, "notes_on_the_results": {"notes": ["VASP then ran HSE06 on four of the defect's structures and on the perfect cell, with the atoms held. Those are the states that were stable in r²SCAN or might become so, and the hybrid hasn't tested any other charge. The valence-band top is the perfect cell's highest level, moved by HSE06's own step from its k-point to the true top, and the gap of 0.9 eV is HSE06's by our DFT code. These values leave out spin–orbit coupling, which narrows the ground state's gap by 0.20 eV. The step from the perfect cell's highest filled level to the valence-band top is 0.22 eV, by two HSE06 runs in our DFT code on r²SCAN+rVV10's structures: the perfect supercell at its one k-point, and the crystal's own cell on a k-mesh. Having only one k-point shifts that level, usually downwards through the exact exchange, and counting the step from it cancels that error.", "As the Fermi level rises through the gap, the defect's charge goes from +1 to −1. (+1/−1) lies 0.31 eV above the valence-band top and 0.64 eV below the conduction-band bottom. It takes more than one electron at once (negative U), and there the charge 0 lies 0.29 eV higher by a hydrogen-like estimate.", "Counting from the valence-band top, the study from r²SCAN+rVV10's energies, in the same gap, has (+1/−1) at 0.08 eV.", "At a charge of +1, it has 2 Al at 1.75 Å, where Sb had 2 Al at 2.67 Å and 2 In at 2.80 Å (of which 2 In are now 3.91 to 3.96 Å away), and lies 0.9 Å off the site. At a charge of −1, it has 2 Al at 1.75 Å, where Sb had 2 Al at 2.67 Å and 2 In at 2.80 Å (of which 2 In are now 3.23 to 3.35 Å away), and lies 1.2 Å off the site."]}, "run_times": {"this_property": ["Our DFT code, r²SCAN single point, 2 runs (6 atoms): 11 s (48 k-points) and 31 s (200 k-points) on 4 vCPUs (AMD EPYC).", "Our DFT code, r²SCAN single point with band energies, 2 runs (6 atoms, 147 k-points): 13 s (bands at 4 k-points) and 29 s (bands at 110 k-points) on 4 vCPUs (AMD EPYC).", "Our DFT code, HSE06 single point with band energies (6 atoms, 72 k-points, bands at 2 k-points): 49 s on 16 vCPUs (AMD EPYC).", "Our DFT code, r²SCAN single point with band energies (6 atoms, 147 k-points, bands at 4 k-points): 10 s on 4 vCPUs (AMD EPYC).", "Our DFT code, r²SCAN DFPT Γ-point phonons, permittivity and Born charges with their ground state (6 atoms, 200 k-points, further k-points of its own for the field's response): 73 s on 16 vCPUs (AMD EPYC).", "pydefect, finite-size charge corrections, 27 runs: 2 to 3 s each on 4 vCPUs, summing to 68 s.", "Our DFT code, HSE06 single point of the perfect supercell for the step to the valence-band top (54 atoms, 1 k-point): 30 s on 16 vCPUs (Intel Xeon).", "Our DFT code, HSE06 single point with band edges for the step to the valence-band top (6 atoms, 108 k-points): 8 s on 16 vCPUs (Intel Xeon).", "Its runs, timed or not, include those on the perfect crystal, and the semilocal search for the defect's structures."]}}